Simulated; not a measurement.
{"formula": "CuMgSi4O10", "space_group": "P4/ncc", "property": "relaxed structure and formation energy", "method": {"name": "r²SCAN", "program": "dft", "known_error": "On oxides and halides in our tests, it missed measured formation enthalpies by 0.07 eV per atom and volumes by 1% on average. Its competing phases and elements may have used any of our builds. Put on one zero, their energies agreed within 0.13 meV per atom in nine of ten, but about one magnetic run in fifty ended in another state."}, "notes": ["A learned potential took the relaxation's first steps, and DFT finished it. No distortion of lower symmetry was looked for, except any that an order of spins or orbitals brings, so the crystal may be unstable against one.", "The hull is built from a list of measured and predicted phases of these elements, in the same method. Most of those were relaxed by a learned potential and then loosely by DFT, which in a few left the potential's cell as it was.", "In our tests the cohesive energies of 22 transition metals missed by 0.4 eV per atom on average, and a compound carries its elements' errors in proportion.", "A label such as O1 counts that element's sites, in the structure's order.", "The formation energy is relative to fcc Cu, hcp Mg, diamond Si and O₂ molecules.", "Our list of phases has no other structure of this formula, so none was compared.", "The relaxed crystal is itself among the listed phases, one from the Materials Project.", "r²SCAN can choose the wrong magnetic order, or give one to a crystal that really has none."], "caution": "Some of these results are doubtful; see the notes after them.", "values": {"formation_energy_eV_per_atom": -2.694, "energy_above_hull_meV_per_atom": 61, "cohesive_energy_eV_per_atom": 5.99, "band_gap_eV": 2.05, "gap_is_direct": false, "least_direct_gap_eV": 2.72, "density_g_per_cm3": 3.18, "volume_Å3_per_atom": 11.77, "magnetic_order": "ferromagnetic", "kind_of_order_is_decided_in_this_method": false, "net_moment_μB_per_formula_unit": 1.0, "dimensions_of_bonding": 3, "is_polar": false, "nearest_neighbours_Å": {"Si–O": 1.6, "Cu–O": 1.95, "Mg–O": 2.13}, "neighbours": {"Cu": "4 O at 1.95 Å [CuO₄ square]", "Mg": "8 O (4 at 2.13 and 4 at 2.54 Å)", "Si": "4 O (1 at 1.60, 1 at 1.61 and 2 at 1.62 Å) [SiO₄ tetrahedron, angles 102 to 116°]", "O1": "2 Si at 1.61 Å (175° apart)", "O2": "2 Si at 1.62 Å (149° apart) and 1 Mg at 2.54 Å", "O3": "1 Si at 1.60 Å, 1 Cu at 1.95 Å and 1 Mg at 2.13 Å"}, "shortest_distances_of_other_pairs_Å": {"Mg–Si": 2.98, "Cu–Si": 3.12, "Si–Si": 3.13, "Cu–Mg": 3.73}, "lowest_mixture_of_other_formulas": [{"formula": "SiO2", "space_group": "P3_221", "share_of_atoms": 0.562, "formation_energy_eV_per_atom": -3.021, "structure_is_from": "the Materials Project"}, {"formula": "MgSiO3", "space_group": "P2_1/c", "share_of_atoms": 0.312, "formation_energy_eV_per_atom": -3.069, "structure_is_from": "the Materials Project"}, {"formula": "CuO", "space_group": "C2/c", "share_of_atoms": 0.125, "formation_energy_eV_per_atom": -0.771, "structure_is_from": "the Materials Project"}], "energy_above_that_mixture_meV_per_atom": 61}, "structure": {"origin_choice": 2, "cell": {"a": 7.162, "c": 14.687}, "sites": [["Cu", "4c", 0.25, 0.25, 0.0714], ["Mg", "4b", 0.75, 0.25, 0], ["Si", "16g", 0.0086, 0.5815, 0.1434], ["O", "8f", 0.5515, 0.4485, 0.25], ["O", "16g", 0.0042, 0.6959, 0.6223], ["O", "16g", 0.0096, 0.6666, 0.4253]], "relaxed_in": "r²SCAN", "before_relaxation": {"source": "a calculated one from the Alexandria database", "space_group": "P4/ncc", "origin_choice": 2, "cell": {"a": 7.235, "c": 14.902}, "sites": [["Cu", "4c", 0.25, 0.25, 0.0729], ["Mg", "4b", 0.75, 0.25, 0], ["Si", "16g", 0.0084, 0.5821, 0.1442], ["O", "8f", 0.5516, 0.4484, 0.25], ["O", "16g", 0.0038, 0.6956, 0.6231], ["O", "16g", 0.0109, 0.6661, 0.4246]]}}, "notes_on_the_results": {"notes": ["Another state ties with parallel spins, which are shown by convention.", "The lowest orders that were compared lie within 1 meV per magnetic atom of each other, so in this method the crystal would order only below about 10 K, if at all, unless other pairs of spins couple more strongly.", "Through its 4 O, Cu shares corners with 4 Mg and 4 Si. Through its 8 O, Mg shares edges with 4 Si, and corners with 4 Cu and 4 Si. Through its 4 O, Si shares an edge with 1 Mg, and corners with 1 Cu, 1 Mg and 3 Si (Si–O–Si 149 to 175°).", "The magnetic order is undecided, since the lowest states are too close to rank with confidence.", "The gap depends on the order: in r²SCAN and on the same k-points, another state, with opposed spins and no net moment, has a gap that is 0.07 eV wider.", "The band gap runs from the top of the valence bands at Γ in the majority spin to the bottom of the conduction bands at Γ in the other. The least direct gap within one spin lies at Γ.", "Without a U, the gap in r²SCAN of a compound with moments on an open d shell can be several times too narrow."]}, "run_times": {"relaxation_and_ground_state": ["The learned potential PET-MAD, first guess at the structure, which DFT may not use (64 atoms): 19 s on 4 vCPUs (Intel Xeon).", "r²SCAN single point, 18 runs (spin-polarised): from 12 s (64 atoms, 16 k-points, light settings) to 1.9 min (64 atoms, 64 k-points) on 16 vCPUs (Intel Xeon), summing to 12 min.", "r²SCAN single point (64 atoms, 16 k-points, light settings): 34 s on 4 vCPUs (Intel Xeon).", "r²SCAN relaxation (64 atoms, 16 k-points, spin-polarised, 5 steps): 22 s on 16 vCPUs (Intel Xeon).", "r²SCAN single point with band energies, 2 runs (64 atoms, 64 k-points, spin-polarised): 31 s (bands at 15 k-points) and 57 s (bands at 10 k-points) on 16 vCPUs.", "Together these used 3.7 vCPU-hours."]}}